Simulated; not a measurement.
{"formula": "Y8AuAs3Te4", "space_group": "R-3m", "property": "orbital make-up of the electronic states", "method": {"name": "r²SCAN+rVV10, with Löwdin's projections of the states", "program": "our DFT code", "known_error": "In our tests on 61 crystals, our DFT code and VASP agreed within 0.05 eV on a centre and 1 point on a share nine times in ten, but another choice of orbitals often changes a share by 10 to 60% of itself, and typically moves a centre by 0.1 eV, or by 0.3 for an early metal's d and 0.7 for a metal's p."}, "notes": ["Our DFT code projects the states on free atoms' orbitals, made orthogonal by Löwdin's method, and our own script averages over energy, so counts and shares are approximate.", "A shell's centre is the mean energy of the middle 80% of its filled states, over all its element's atoms, and its marks are the means around their 10% and 90% points. Its count includes its share of the bonds, so a formally empty shell has one too.", "Energies are from the Fermi level, and states are counted down to −12 eV, or −17 for Y 4d, As 4s, As 4p, Te 5s and Te 5p. A shell may have gaps between its marks, so its centre is a mean and needn't be a level. Weight in a distant band can pull a mark far out, and the centre too.", "Densities of states are of both spins, and are converged to about 5%, except beside narrow peaks and in dips. Those at the Fermi level are averaged over about 0.1 eV, so beside a steep edge they take in its tail.", "The rest of the states lies in shells that aren't named, such as most elements' outer s, or in no orbital, as between the atoms. Most metals' empty p shells aren't projected on, so their neighbours' counts and shares take in part of that weight.", "The d shell of Y is wide enough to take in part of the neighbours' states, so its weight in the filled states and at the Fermi level can be too high.", "These states are calculated without spin–orbit coupling, which would split Au 5d and Te 5p."], "caution": "The crystal's structure or ground state is in some doubt; see the notes after the results.", "structure": {"cell": {"a": 8.431, "c": 21.009}, "sites": [["Y", "6c", 0, 0, 0.2608], ["Y", "18h", 0.1669, 0.8331, 0.5929], ["Au", "3a", 0, 0, 0], ["As", "9e", 0.5, 0, 0], ["Te", "3b", 0, 0, 0.5], ["Te", "9d", 0.5, 0, 0.5]], "relaxed_in": "r²SCAN+rVV10", "starting_structure": "a calculated one from the Alexandria database"}, "values": {"filled_shells": {"Y 4d": {"electrons_per_atom": 2.1, "centre_eV": null, "lower_mark_eV": null, "upper_mark_eV": -0.3}, "Au 5d": {"electrons_per_atom": 9.5, "centre_eV": -5.26, "lower_mark_eV": -5.5, "upper_mark_eV": -4.7}, "As 4s": {"electrons_per_atom": 1.5, "centre_eV": -11.25, "lower_mark_eV": -11.4, "upper_mark_eV": -10.9}, "As 4p": {"electrons_per_atom": 4.0, "centre_eV": -3.14, "lower_mark_eV": -4.6, "upper_mark_eV": -2.4}, "Te 5s": {"electrons_per_atom": 1.6, "centre_eV": -12.38, "lower_mark_eV": -12.7, "upper_mark_eV": -11.8}, "Te 5p": {"electrons_per_atom": 4.6, "centre_eV": -3.99, "lower_mark_eV": -5.3, "upper_mark_eV": -2.7}}, "states_at_the_fermi_level_per_eV_per_atom": 0.43, "mean_states_per_eV_per_atom_in_ranges_from_the_fermi_level": {"−1.5 to 0 eV": 0.25, "−0.3 to 0 eV": 0.52, "0 to 0.3 eV": 0.38, "0 to 1.5 eV": 0.47}, "shares_at_the_fermi_level_percent": {"Y 4d": 80, "Te 5p": 4, "As 4p": 3, "Au 5d": 1, "the rest": 12}, "states_at_the_fermi_level_per_eV_per_atom_of_its_element": {"Y 4d": 0.69, "Au 5d": 0.038, "As 4s": 0.003, "As 4p": 0.073, "Te 5s": 0.005, "Te 5p": 0.071}}, "ground_state": {"method": "r²SCAN+rVV10", "program": "our DFT code", "energy_above_hull_meV_per_atom": 38, "magnetic_order": "ferromagnetic", "kind_of_order_is_decided_in_this_method": false}, "notes_on_the_results": {"notes": ["Part of Y 4d lies far down, among the s bands, which pull its lower mark down to −8.4 eV, and can pull its centre too, which comes out at −3.00 eV, so neither is given as a value.", "Within 1.5 eV of the Fermi level the density of states, per eV and atom and averaged over about 0.1 eV, is highest (0.71) at the upper end of that range. Unaveraged, it is under 0.002, as in a gap or a very light band, from about −1.73 to −0.98 eV.", "The remaining notes are on the crystal's structure and ground state.", "The magnetic order is undecided, since a rougher run with opposed spins, which are slight within the atomic spheres, ended near or below parallel spins and wasn't followed up. DFT often gives a metal weak moments that the real one lacks, so this one's may not be real."]}, "run_times": {"this_property": ["Our DFT code, r²SCAN+rVV10 single point with density of states, 2 runs (16 atoms, 10×10×10 k-mesh for the density of states, spin-polarised): 1.7 min (5×5×5 k-mesh) and 2.5 min (8×8×8 k-mesh) on 16 vCPUs (AMD EPYC)."]}}